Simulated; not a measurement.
{"formula": "TiMnRuIr", "space_group": "F-43m", "property": "magnetic ground state among collinear orders", "method": {"name": "r²SCAN", "program": "dft", "known_error": "On metals of V to Ni other than oxides and halides in our tests, it told rightly whether a magnet has a net moment or is an antiferromagnet in 82 of 96, made strong magnets' net moments 14% too large on average, and gave moments to 13 of 22 that have no magnetic order. Its competing phases and elements may have used any of our builds. Put on one zero, their energies agreed within 0.13 meV per atom in nine of ten, but about one magnetic run in fifty ended in another state."}, "notes": ["The moments are spins alone, and a site's is that within a sphere whose radius is about 0.4 of its atom's shortest bond.", "The values with spin–orbit coupling rest on a further run, with no atom moved and the spins started along c. All the others leave it out.", "Plain r²SCAN's moments in the antiferromagnetic metals that we tested were about right where the measured ones are large, but 1 to 2 μB too high where those are about 2 μB or less. Plain r²SCAN also gives moments, small or large, to many metals that have no magnetic order."], "caution": "Some of these results are doubtful; see the notes after them.", "structure": {"cell": {"a": 6.107}, "sites": [["Ti", "4a", 0, 0, 0], ["Mn", "4b", 0.5, 0.5, 0.5], ["Ru", "4c", 0.25, 0.25, 0.25], ["Ir", "4d", 0.75, 0.75, 0.75]], "relaxed_in": "r²SCAN", "starting_structure": "a calculated one from the Alexandria database"}, "values": {"magnetic_order": "antiferromagnetic", "kind_of_order_is_decided_in_this_method": true, "net_moment_μB_per_formula_unit": 0.0, "site_moments_μB": {"Ti": [0.03, -0.03], "Mn": [3.78, -3.78], "Ru": [0.24, -0.24], "Ir": [0.18, -0.18]}, "with_spin_orbit": {"sizes_of_spin_moments_μB": {"Mn": 3.77, "Ru": 0.25, "Ir": 0.17}}, "without_it_on_the_same_k_points": {"sizes_of_spin_moments_μB": {"Mn": 3.78, "Ru": 0.25, "Ir": 0.18}}, "list_of_orders": [{"order": "the ground state's order (spins opposed in half of the Mn–Mn pairs at 4.32 Å and all at 6.10 Å)", "energy_meV_per_magnetic_atom": -14.7}, {"order": "parallel spins", "energy_meV_per_magnetic_atom": 0}, {"order": "spins opposed in 2/3 of the Mn–Mn pairs at 4.32 Å and 1/3 at 6.10 Å", "energy_meV_per_magnetic_atom": 48}, {"order": "spins opposed in 2/3 of the Mn–Mn pairs at 4.32 Å and none at 6.10 Å", "energy_meV_per_magnetic_atom": 88}]}, "ground_state": {"method": "r²SCAN", "program": "dft", "energy_above_hull_meV_per_atom": 23}, "notes_on_the_results": {"notes": ["By their coarse meshes of k-points, the list's energies can be several meV off.", "Spins are opposed in half of the Mn–Mn pairs at 4.32 Å and in all at 6.11 Å. The spins form alternating (111) layers, 3.5 Å apart.", "This is the lowest state found from four collinear starts. The list's distances and energies, per Mn, are from rougher runs with fewer k-points, on the structure relaxed from parallel spins. With the two compared states relaxed and with the full k-points, this state lies 18.5 meV per Mn below parallel spins.", "By our own fit to the orders' energies, the couplings compete. So a non-collinear order, which this search leaves out, may be lower.", "In its magnetic order, a distortion strains the crystal by up to 0.4% and shifts atoms by up to 0.01 Å, which is averaged out in the structure that is given."]}}